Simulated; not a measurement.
{"formula": "BaCaCrF7", "space_group": "P2_1/c", "property": "effective masses", "method": {"name": "r²SCAN+U without spin–orbit coupling or phonons, as the bare bands' conductivity masses, averaged over each edge's carriers at 300 K", "program": "The DFT code and BoltzTraP2 26.3.1"}, "notes": ["A carrier's mass is the harmonic mean over directions.", "The distance to the next band is the least at one k-point, among the states within 0.1 eV of the edge.", "A density-of-states mass is that of one band with both spins which would hold as many carriers.", "The moments are held in their order, which a real crystal may have lost at 300 K. Another order, even of nearly the same energy, can halve or double a heavy mass.", "Values are capped at 50 mₑ. A heavier mass is only rough, and the interpolation's noise can make it far too light.", "These masses can depend strongly on the U, and with the same U two codes differed by a quarter in one of our tests. Real carriers in such a crystal may hop as small polarons, which are left out.", "Coordinates of k are in the reciprocal axes of the conventional cell.", "The remaining notes are on the crystal's structure and ground state.", "In our tests on five chlorides and bromides, the gap in r²SCAN with a U was up to 1.5 eV too narrow. We have tested no fluoride, whose gap may be several eV too narrow.", "r²SCAN+U can choose the wrong magnetic order, or give one to a crystal that really has none."], "caution": "Some of these results are doubtful; see the notes after them.", "values": {"electron_mass_mₑ": 11, "electron_masses_by_direction_mₑ": {"along a": 6.9, "along b": 14, "normal to the ab plane": 20}, "electron_density_of_states_mass_mₑ": 5.0, "effective_density_of_conduction_states_at_300_K_per_cm3": 2.8e+20, "conduction_bottom_at": "zone-boundary point k = (0.5, 0, 0)", "distance_to_the_next_conduction_band_of_its_spin_eV": 0.0, "distance_to_the_conduction_bottom_of_the_other_spin_eV": 0.95, "hole_mass_mₑ": "over 50", "hole_masses_by_direction_mₑ": {"at 2° from the normal to the ab plane": "over 50", "at 2° from a": "over 50", "along b": "over 50"}, "hole_density_of_states_mass_mₑ": 28, "effective_density_of_valence_states_at_300_K_per_cm3": 3.7e+21, "valence_top_at": "near k = (0.37, 0, −0.29)", "distance_to_the_next_valence_band_of_its_spin_eV": 0.0, "distance_to_the_valence_top_of_the_other_spin_eV": 1.6}, "structure": {"cell": {"a": 5.523, "b": 10.86, "c": 9.451, "beta": 91.92}, "sites": [["Ba", "4e", 0.2308, 0.1527, 0.4804], ["Ca", "4e", 0.2163, 0.5767, 0.3615], ["Cr", "4e", 0.3087, 0.6545, 0.6995], ["F", "4e", 0.0268, 0.7325, 0.7745], ["F", "4e", 0.1079, 0.5257, 0.1443], ["F", "4e", 0.1474, -0.0179, 0.1093], ["F", "4e", 0.2288, 0.7383, 0.5273], ["F", "4e", 0.4078, 0.1041, 0.8986], ["F", "4e", 0.3995, 0.5572, 0.8589], ["F", "4e", 0.4983, 0.7091, 0.2724]], "relaxed_in": "r²SCAN+U (U = 1 eV on Cr)", "starting_structure": "a calculated one from the Materials Project"}, "ground_state": {"method": "r²SCAN+U", "program": "dft", "energy_above_hull_meV_per_atom": 32, "magnetic_order": "ferromagnetic", "kind_of_order_is_decided_in_this_method": false}, "notes_on_the_results": {"notes": ["The valence band comes within 0.02 eV of its top at the zone-boundary point k = (0.5, 0, 0) too.", "Holes, whose edge lies at a point near k = (0.37, 0, −0.29): 110 mₑ at 2° from the normal to the ab plane, 200 at 2° from a and 240 along b, with a harmonic mean of 170. Their band comes within 0.02 eV of that edge at the zone-boundary point k = (0.5, 0, 0), where the gap counts as direct. Their density-of-states mass, that of one band with both spins which would hold as many carriers as all their valleys do, is 28.2 mₑ. At the edge's own wavevector, the next band of its spin lies 0.01 eV lower. Among the states within 0.1 eV of the edge, that vertical distance falls to zero. The other spin's edge lies about 1.60 eV lower.", "The remaining notes are on the crystal's structure and ground state.", "The crystal's relaxation moved far from the starting structure.", "Another structure of this formula, one from the Materials Project in space group P2/c, lies 31 meV per atom below the crystal.", "The magnetic order is undecided, since the lowest states are too close to rank with confidence.", "The gap depends on the order: in r²SCAN+U and on the same k-points, another state, with opposed spins and no net moment, has a gap that is 0.06 eV wider."], "on_the_method": {"known_error": "We have no test on magnets or on bands as narrow as its electrons' and holes', whose masses depend strongly on the functional and the U, and whose real carriers often hop as small polarons."}}, "run_times": {"this_property": ["r²SCAN+U single point with band energies, 8 runs (40 atoms, 72 k-points, spin-polarised): from 32 s (bands at 13 k-points) to 4.6 min (bands at 160 k-points) on 16 vCPUs, summing to 21 min.", "BoltzTraP2, band interpolation and Boltzmann transport (40 atoms, 20 bands, 140 irreducible k-points): 7 s on 4 vCPUs (AMD EPYC).", "Together these used 5.5 vCPU-hours."]}}